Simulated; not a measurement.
{"formula": "Cr(O2)F4", "space_group": "P-1", "property": "refractive index and optical absorption", "method": {"name": "r²SCAN+rVV10 by independent particles, moved to HSE06's gap, without excitons, local fields, phonons or spin–orbit coupling", "program": "dft", "known_error": "We have no test on magnets, and in our tests on 54 other crystals with direct gaps over 1.2 eV, it missed the refractive index measured below the gap by 3% on average."}, "notes": ["Local fields, which are strong in an O–O pair, would lower the index most along its bond, and can halve the birefringence.", "HSE06 can hold up moments and open a false gap in a compound that is really a metal, as many with one d electron or a mixed valence are.", "The onsets share the error of HSE06's gap. In our tests on 44 magnetic insulators of 3d metals, HSE06 missed the measured gap, mostly an edge of absorption, by 0.7 eV on average, and was usually too wide.", "The remaining notes are on the crystal's structure and ground state.", "Without a U, the gap in r²SCAN+rVV10 of a compound with moments on an open d shell can be several times too narrow.", "r²SCAN+rVV10 can choose the wrong magnetic order, or give one to a crystal that really has none."], "caution": "Some of these results are doubtful; see the notes after them.", "values": {"refractive_index_at_long_wavelengths": 2.41, "electronic_permittivity": 6.54, "refractive_index_at_589_nm": 1.47, "refractive_index_at_589_nm_by_polarisation": {"at 45° from c": 0.88, "at 17° from a": 1.63, "at 30° from b": 1.9}, "birefringence_at_long_wavelengths": 1.993, "birefringence_at_589_nm": 1.023, "abbe_number": null, "onset_of_direct_absorption_at_1_per_μm_eV": 0.78, "onset_above_band_gap_eV": 0.0, "onset_of_direct_absorption_at_10_per_μm_eV": 0.78, "direct_absorption_at_589_nm_per_μm": 0, "efficiency_of_an_ideal_solar_cell_0.5_μm_thick_by_direct_absorption_percent": 7.8}, "structure": {"cell": {"a": 2.933, "b": 4.375, "c": 7.391, "alpha": 105.82, "beta": 92.81, "gamma": 91.88}, "sites": [["Cr", "1a", 0, 0, 0], ["O", "2i", 0.5069, 0.6381, 0.5035], ["F", "2i", -0.0191, 0.1361, 0.7988], ["F", "2i", 0.4838, 0.7272, 0.8997]], "relaxed_in": "r²SCAN+rVV10", "starting_structure": "a calculated one from the Alexandria database"}, "ground_state": {"method": "r²SCAN+rVV10", "program": "dft", "energy_above_hull_meV_per_atom": 63, "magnetic_order": "antiferromagnetic"}, "notes_on_the_results": {"notes": ["Every transition is moved up by 0.61 eV, which makes the least direct gap 0.78 eV, as in HSE06. That is also its band gap.", "The transition across r²SCAN+rVV10's least direct gap is weak: its Kane energy 2|p|²/m is 0.04 eV, as a mean over polarisations. No transition at that point up to 3.0 eV higher has a mean Kane energy of 1 eV. But absorption is strong just above that gap, so the transition across the least direct gap doesn't describe the edge.", "Some polarisation reaches 1 per μm at 0.78 eV, and at 0.92 eV all of them do, a spread of 0.14 eV. The first polarisation lies at 27° from c and the last at 36° from a, 89° apart.", "Up to 8 eV, the mean ε₂, smoothed, has 5 peaks, of which the lowest in energy and the most prominent are 17 at 0.8 eV, 2.7 at 3.8 eV, 2.7 at 7.0 eV and 3.3 at 7.7 eV.", "The mean index rises by 0.3500 from 656 to 486 nm, for an Abbe number of 1.4, which doesn't count, since the crystal absorbs at or near those wavelengths.", "The mean indices, the absorption, its onsets and the efficiency are from n and k averaged over the three principal polarisations, whose permittivities are the eigenvalues of the complex tensor. The electronic permittivity is the mean of those eigenvalues in the static limit, and so needn't be the mean index squared.", "Sunlight (AM1.5G) offers 55.9 mA/cm² above the band gap of 0.78 eV, of which a film 500 nm thick on a mirror, with no reflection at its front, absorbs 18.1. With only the radiative loss of a perfect absorber with that gap, a film's efficiency would be 7.8%. That is as uncertain as the absorption near the edge.", "At photon energies where a polarisation has a negative ε₁ and an ε₂ under 0.05, it reflects light and hardly absorbs it, so its k counts as zero in the absorption, the onsets and the efficiency. That holds for a uniform film, and for these smeared lines, which have no far tails. Lines with tails could absorb much of that light, and so could a film of very fine grains, unless all three ε₁ are negative. Counting that k would raise the efficiency from 7.8 to 18.0%. Part of the solar current comes from photon energies at which a polarisation has a negative ε₁, and a flat face would reflect over 90% of its light. Leaving those k out would lower the efficiency from 7.8 to 6.0%.", "The shift exceeds the gap that it corrects, so the strength of the absorption near the edge is uncertain. Where that absorption is strong, the index is uncertain too, even at long wavelengths. In a magnet one shift for all transitions is crude, and those within an ion's own shell, which colour many such crystals, are missing. Local fields would lower the index and the absorption most for light polarised perpendicular to its chains.", "The remaining notes are on the crystal's structure and ground state.", "The crystal's relaxation moved far from the starting structure.", "Another structure of this formula, one from Alexandria in space group P-1 too but with its atoms arranged differently, lies 5 meV per atom below the crystal."]}, "run_times": {"this_property": ["HSE06 single point with band energies, 2 runs (14 atoms, 48 k-points, spin-polarised): 36 s (bands at 7 k-points) and 86 s (bands at 9 k-points) on 16 vCPUs (AMD EPYC).", "PBEsol+U single point, 2 runs (14 atoms, 18 k-points, spin-polarised): 10 to 12 s each on 4 vCPUs (AMD EPYC).", "PBEsol+U search for the lowest filling of the orbitals (14 atoms, 18 k-points, spin-polarised, light settings): 92 s on 4 vCPUs (AMD EPYC).", "HSE06 single point with band energies (14 atoms, 48 k-points, bands at 9 k-points, spin-polarised): 8.2 min on 16 vCPUs (AMD EPYC).", "r²SCAN+rVV10 single point with independent-particle optics, 2 runs (14 atoms, 640 k-points, spin-polarised): 2.2 min (1 k-point for the optics, 27 empty bands) and 17 min (51 empty bands) on 16 vCPUs (AMD EPYC).", "Together these used 8.1 vCPU-hours."]}}